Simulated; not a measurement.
{"formula": "HfRu4Al3", "space_group": "Pmmm", "property": "orbital make-up of the electronic states", "method": {"name": "r²SCAN, with Löwdin's projections of the states", "program": "our DFT code", "known_error": "In our tests on 61 crystals, our DFT code and VASP agreed within 0.05 eV on a centre and 1 point on a share nine times in ten, but another choice of orbitals often changes a share by 10 to 60% of itself, and typically moves a centre by 0.1 eV, or by 0.3 for an early metal's d and 0.7 for a metal's p."}, "notes": ["Our DFT code projects the states on free atoms' orbitals, made orthogonal by Löwdin's method, and our own script averages over energy, so counts and shares are approximate.", "A shell's centre is the mean energy of the middle 80% of its filled states, over all its element's atoms, and its marks are the means around their 10% and 90% points. Its count includes its share of the bonds, so a formally empty shell has one too.", "Energies are from the Fermi level, and states are counted down to −12 eV, or −17 for Hf 5d and Al 3p. A shell may have gaps between its marks, so its centre is a mean and needn't be a level. Weight in a distant band can pull a mark far out, and the centre too.", "Densities of states are of both spins, and are converged to about 5%, except beside narrow peaks and in dips. Those at the Fermi level are averaged over about 0.1 eV, so beside a steep edge they take in its tail.", "The rest of the states lies in shells that aren't named, such as most elements' outer s, or in no orbital, as between the atoms. Most metals' empty p shells aren't projected on, so their neighbours' counts and shares take in part of that weight.", "These states are calculated without spin–orbit coupling, which would split Hf 5d."], "values": {"filled_shells": {"Hf 5d": {"electrons_per_atom": 2.9, "centre_eV": -2.96, "lower_mark_eV": -5.1, "upper_mark_eV": -1.1}, "Ru 4d": {"electrons_per_atom": 7.5, "centre_eV": -2.15, "lower_mark_eV": -4.5, "upper_mark_eV": -0.5}, "Al 3p": {"electrons_per_atom": 2.0, "centre_eV": -3.47, "lower_mark_eV": -6.6, "upper_mark_eV": -0.9}}, "states_at_the_fermi_level_per_eV_per_atom": 0.73, "mean_states_per_eV_per_atom_in_ranges_from_the_fermi_level": {"−1.5 to 0 eV": 1.15, "−0.3 to 0 eV": 0.86, "0 to 0.3 eV": 0.5, "0 to 1.5 eV": 0.25}, "shares_at_the_fermi_level_percent": {"Ru 4d": 81, "Al 3p": 9, "Hf 5d": 3, "the rest": 6}, "states_at_the_fermi_level_per_eV_per_atom_of_its_element": {"Hf 5d": 0.19, "Ru 4d": 1.18, "Al 3p": 0.18}}, "structure": {"cell": {"a": 3.094, "b": 4.296, "c": 8.553}, "sites": [["Hf", "1a", 0, 0, 0], ["Ru", "1f", 0.5, 0.5, 0], ["Ru", "1h", 0.5, 0.5, 0.5], ["Ru", "2s", 0.5, 0, 0.2601], ["Al", "1c", 0, 0, 0.5], ["Al", "2r", 0, 0.5, 0.256]], "relaxed_in": "r²SCAN", "starting_structure": "a calculated one from the Alexandria database"}, "ground_state": {"method": "r²SCAN", "program": "our DFT code", "energy_above_hull_meV_per_atom": 18, "magnetic_order": "none"}, "notes_on_the_results": {"notes": ["Within 1.5 eV of the Fermi level the density of states, per eV and atom and averaged over about 0.1 eV, is highest (1.53) at −1.00 eV. Within 1.5 eV of the Fermi level it is lowest (0.11) at +1.35 eV."]}, "run_times": {"this_property": ["Our DFT code, r²SCAN single point with density of states (8 atoms, 352 k-points, 2,520-point k-mesh for the density of states): 23 s on 16 vCPUs (AMD EPYC)."]}}